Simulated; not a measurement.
{"material": "amorphous SiO₂/largely crystalline HfO₂ with an oxide layer of 50% In and 50% La, at 10.9×10¹⁴ cations/cm²", "family": "thinner and thicker dipole layers between amorphous silica and largely crystalline hafnia", "design": {"dopant": "In", "codopant": "La", "share": 50, "cations": 12}, "added_cations_1e14_per_cm2": {"In": 5.44, "La": 5.44}, "method": "Learned potentials made this structure. NEP89 quenched the two films, and PET-MAD relaxed them, and then, with every mass set to 25 u, melted the middle of the stack at 5000 K, held it at 3200 K for 4.5 ps, cooled it to 1400 K in 9 ps and then to 100 K, and relaxed it. r²SCAN in our DFT code at 500 eV (PAW, Γ point, dipole correction) then relaxed it for up to 12 steps, towards 0.12 eV/Å. Atoms tagged 0 stayed where the potentials put them, and those tagged 2 moved as one body. The undoped stacks' and crystalline oxides' values were calculated beforehand in our DFT code, with the same PAW files. A threshold shift is the vacuum step of a blank, which is the same stack with a layer of HfO₂, less this stack's. The blank's layer has as many cations as this one. What HSE06 adds to the blank is taken from a blank with eight. No cell was tested for whether bonds still join the silica to the hafnia.", "check_against_measurements": {"summary": "At these doses this method failed its check, on La, Al and Y. With 4 cations their shifts from the blank were 0.165 V off (root mean square), where predicting no shift gives 0.166, and with 12 they were 0.37 V off, against 0.29. From the stack with no layer, which wasn't the check's zero, they were 0.05 and 0.20 V off. At both doses the three came out in the measured order, and differences between them were 0.04 and 0.31 V off, against 0.26 and 0.47 for predicting none. The measured values were interpolated or scaled from other doses. The other elements, and the gap, thickness and energy, are unchecked.", "properties": {}}, "limits": "There is no silicon channel, gate metal or fixed charge, and the layer was put at the interface by hand. The potentials have no explicit long-range electrostatics. PET-MAD's energies favour large dipoles more than r²SCAN's do, so it probably exaggerates differences between layers. The slab's free faces can set its gap. The melt's height is fixed by an assumed volume for each oxide, which the added thickness mostly repeats.", "zero_of_the_shifts": "The blank only adds HfO₂ to HfO₂, which should shift nothing, yet its vacuum step lies 0.41 ± 0.05 V from that of the stack with no layer, for an unknown cause. So the zero of these shifts is unsure by about that much, and those from the blank were mostly more negative than the measured ones.", "cells": 126, "threshold_shift_V": {"mean": -0.712, "standard_error": 0.066}, "added_thickness_angstrom": {"mean": 3.984, "standard_error": 0.023}, "slab_gap_r2SCAN_plus_HSE06_opening_eV": {"mean": 4.141, "standard_error": 0.038}, "energy_per_cation_from_crystalline_oxide_eV": {"mean": -0.091, "standard_error": 0.021}, "single_cells_shifts_V": [-0.58, 0.58, -1.75, 1.42, -0.84, -1.22, -1.31, -1.46, 0.13, 0.33, -1.03, -0.84, -0.64, -0.78, -0.79, -0.69, -0.25, -0.32, -0.89, -0.47, -1.36, -1.01, -0.42, 0.26, -0.76, 0.98, -1.21, -0.58, -1.65, -1.8, -2.09, -0.48, -0.74, -1.45, 0.02, -0.72, -1.33, -0.19, -1.89, -0.4, 0.35, -0.87, 0.57, -0.52, 0.2, -0.62, -1.62, -0.87, -0.42, -1.76, -0.4, -0.5, -1.29, -0.46, -0.92, -0.19, 0.61, -0.65, -0.29, -0.54, -0.58, -0.18, -0.99, -0.73, -1.52, -0.76, -0.07, -0.54, -0.96, -0.48, -0.49, -1.98, -1.75, 0.03, -0.17, -0.38, 0.04, -0.44, 0.84, -0.95, -1.02, -1.09, 0.19, -0.82, -0.97, -0.17, -1.84, -1.19, -0.72, -2.09, -0.76, -1.23, -0.88, -4.18, -1.12, -1.49, -1.16, -0.67, -0.67, 0.43, -0.59, 0.28, -0.15, -1.47, -0.35, -0.59, -1.17, 0.72, -1.66, -1.33, -1.45, -0.28, -0.39, -0.99, 0.33, -1.25, -0.59, -1.03, -0.74, -1.44, -0.3, -0.29, -0.76, -1.11, -0.85, -0.38], "report": "Means over 126 cells, each ± its standard error. Learned potentials melted, quenched and relaxed them, and r²SCAN relaxed their middles further.\nLeft out: 2 because the gap was under 0.2 eV.\nThreshold shift from the blank: −0.71 ± 0.07 V. Single cells scatter by 0.74 V, with quartiles of −1.15, −0.72 and −0.33 V.\nThat is a dipole of −0.17 ± 0.02 D for each added cation, counted positive where the hafnia's side is positive.\nFrom the stack with no layer, the shift would be −0.31 ± 0.07 V. At this dose that zero came nearer the measurements, on the three elements that were compared.\nFormal ionic charges on the same atoms, with no electronic screening, would give −1.82 ± 0.31 V from the blank.\nIn 4 of the cells, HSE06 at fixed atoms moves the shift by −0.02 ± 0.03 V. That isn't included.\nNo measured shift was compared for In.\nMeasured with La alone, in other stacks: −55 mV for each 10¹⁴/cm² (Suarez-Segovia et al., IEEE Electron Device Letters), and −0.35 V from a cap of unknown dose (Sato et al., VLSI Symposium 2008).\nIn: effective coordination number 4.7, with In–O bonds of 2.13 Å. Of its oxygens, 38% also bind Si and 49% Hf. Its depths have a standard deviation of 2.4 Å.\nLa: effective coordination number 5.4, with La–O bonds of 2.43 Å. Of its oxygens, 41% also bind Si and 51% Hf. Its depths have a standard deviation of 2.4 Å.\nAgainst the stack with no layer, Si–O–Si bridges change by −3.5 ± 0.2 a cell, and oxygens on just one Si by +7.0 ± 0.4. Against the blank, whose HfO₂ itself opens about two bridges, they change by −1.1 ± 0.2 and +2.2 ± 0.4.\nThickness added to the stack with no layer: +3.98 ± 0.02 Å. The melt was held 4.13 Å taller, by an assumed 37.9 Å³ for each added cation with its oxygen, so this thickness mostly repeats an input.\nGap of the whole slab: 4.14 ± 0.04 eV, against 5.10 in the blank. It is r²SCAN's mean of 3.09 eV, plus the 1.05 eV that HSE06 adds in 4 of the cells.\nIn r²SCAN the highest filled state lies 94% on O, with 30% in the two unmelted outer layers. In r²SCAN the lowest empty state lies 56% on O, 32% on In, with 3% in the two unmelted outer layers. A state's shares are as our DFT code divides it among the atoms, and another division would give other shares.\nEnergy to take in a cation from In₂O₃ (space group 206, relaxed in r²SCAN in VASP) and La₂O₃ (space group 164, relaxed in r²SCAN in VASP): −0.09 ± 0.02 eV. It includes what the fast quench leaves in the glass.\nThe blank's layer has as many cations as this one. What HSE06 adds to the blank is taken from a blank with eight. No cell was tested for whether bonds still join the silica to the hafnia.\nr²SCAN's root mean square force on the melted atoms was 0.19 eV/Å before it relaxed them. The largest force left in a cell has a median of 0.11 eV/Å, and is at most 1.53.", "run_times": ["melt and quench of 2 cells with the learned potential PET-MAD, 64 runs (174 atoms): 2,218 to 4,965 s each on 4 vCPUs (AMD EPYC, Intel Xeon).", "r²SCAN relaxation in our DFT code, 128 runs (174 atoms): 149 to 1,180 s each on 16 vCPUs (AMD EPYC, Intel Xeon).", "HSE06 single point in our DFT code, 4 runs (174 atoms): 470 to 795 s each on 16 vCPUs (AMD EPYC, Intel Xeon)."]}